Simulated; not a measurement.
{"formula": "Hf2Fe2In", "space_group": "Cmmm", "property": "relaxed structure and formation energy", "method": {"name": "r²SCAN", "program": "dft", "known_error": "On magnetic metals in our tests, it missed measured formation enthalpies by 0.08 eV per atom and volumes by 2% on average. Its competing phases and elements may have used any of our builds. Put on one zero, their energies agreed within 0.13 meV per atom in nine of ten, but about one magnetic run in fifty ended in another state."}, "notes": ["A learned potential took the relaxation's first steps, and DFT finished it. No distortion of lower symmetry was looked for, except any that an order of spins or orbitals brings, so the crystal may be unstable against one.", "The values with spin–orbit coupling rest on a further run, with no atom moved and the spins started along c. All the others leave it out.", "The hull is built from a list of measured and predicted phases of these elements, in the same method. Most of those were relaxed by a learned potential and then loosely by DFT, which in a few left the potential's cell as it was.", "In our tests the cohesive energies of 22 transition metals missed by 0.4 eV per atom on average, and a compound carries its elements' errors in proportion.", "The states at the Fermi level are averaged over about 0.1 eV.", "r²SCAN puts the magnetic metals Cr, Fe and Co too low in energy beside many of their compounds, so one that has been made can seem unstable, most of all where that element is among its competing phases. In our tests, the formation energies of CoSb, Co₂P, Zr₂Co, HfCo₂, FeGe, FeSi and Cr₃Si lay about 0.1 to 0.2 eV per atom above measured ones, but those of Pt's alloys with Cr or Fe (CrPt₃, FePt, FePt₃ and Fe₃Pt) lay about as far below.", "r²SCAN can give a metal moments that are too large, or that the real one lacks, and can choose the wrong order."], "caution": "Some of these results are doubtful; see the notes after them.", "structure": {"cell": {"a": 3.717, "b": 13.872, "c": 3.432}, "sites": [["Hf", "4i", 0, 0.1364, 0], ["Fe", "4j", 0, 0.2998, 0.5], ["In", "2c", 0.5, 0, 0.5]], "relaxed_in": "r²SCAN", "before_relaxation": {"source": "a calculated one from the Alexandria database", "space_group": "Cmmm", "cell": {"a": 3.584, "b": 13.796, "c": 3.566}, "sites": [["Hf", "4i", 0, 0.141, 0], ["Fe", "4j", 0, 0.2997, 0.5], ["In", "2c", 0.5, 0, 0.5]]}}, "values": {"formation_energy_eV_per_atom": -0.124, "energy_above_hull_meV_per_atom": 132, "cohesive_energy_eV_per_atom": 5.01, "band_gap_eV": 0.0, "states_at_fermi_level_per_eV_per_atom": 0.62, "unenhanced_sommerfeld_coefficient_mJ_per_K2_per_mol_of_atoms": 1.45, "density_g_per_cm3": 10.95, "volume_Å3_per_atom": 17.69, "magnetic_order": "ferromagnetic", "kind_of_order_is_decided_in_this_method": false, "net_moment_μB_per_formula_unit": 3.32, "formation_energy_with_spin_orbit_eV_per_atom": -0.129, "band_gap_with_spin_orbit_eV": 0.0, "states_at_fermi_level_with_spin_orbit_per_eV_per_atom": 0.63, "dimensions_of_bonding": 3, "is_polar": false, "nearest_neighbours_Å": {"Fe–Fe": 2.32, "Hf–Fe": 2.68, "Fe–In": 2.78}, "neighbours": {"Hf": "6 Fe (4 at 2.68 and 2 at 2.84 Å), 4 In at 3.16 Å and 7 Hf at 3.43 to 3.78 Å", "Fe": "2 Fe at 2.32 Å (107° apart), 6 Hf (4 at 2.68 and 2 at 2.84 Å) and 1 In at 2.78 Å", "In": "2 Fe at 2.78 Å (180° apart), 8 Hf at 3.16 Å and 2 In at 3.43 Å"}, "lowest_mixture_of_other_formulas": [{"formula": "HfFe2", "space_group": "Fd-3m", "share_of_atoms": 0.6, "formation_energy_eV_per_atom": -0.256, "structure_is_from": "the Materials Project"}, {"formula": "HfIn", "space_group": "P4/mmm", "share_of_atoms": 0.4, "formation_energy_eV_per_atom": -0.257, "structure_is_by_analogy": true}], "energy_above_that_mixture_meV_per_atom": 132}, "notes_on_the_results": {"notes": ["The formation energy is relative to hcp Hf, ferromagnetic bcc Fe and tetragonal In.", "Another structure of this formula, one built by analogy with a form of Hf₂Ni₂In, in space group P4/mbm, lies 14 meV per atom below the crystal. That structure has a formation energy of −0.138 eV per atom and 17.6 Å³ per atom, and is listed with 10 atoms in its primitive cell. On its own mesh of k-points, that structure's gap is zero in r²SCAN.", "The magnetic order is undecided, since the lowest states are too close to rank with confidence."]}, "run_times": {"relaxation_and_ground_state": ["The learned potential PET-OMat, first guess at the structure, which DFT may not use (5 atoms): 8 s on 4 vCPUs (AMD EPYC).", "r²SCAN single point, 18 runs: from 12 s (5 atoms, 100 k-points, spin-polarised) to 62 s (10 atoms, 270 k-points, spin-polarised, light settings) on 4 vCPUs (Intel Xeon), summing to 9.6 min.", "r²SCAN single point, 6 runs (spin-polarised): from 12 s to 20 s (both of those: 10 atoms, 288 k-points, light settings) on 16 vCPUs, summing to 92 s.", "r²SCAN relaxation, 4 runs (spin-polarised): from 11 s (5 atoms, 448 k-points, 8 steps) to 58 s (20 atoms, 120 k-points, 7 steps) on 16 vCPUs (Intel Xeon), summing to 1.9 min.", "r²SCAN single point, 2 runs (5 atoms, spin-polarised, light settings): 62 s (480 k-points) and 71 s (448 k-points) on 4 vCPUs (Intel Xeon).", "r²SCAN single point with band energies (5 atoms, 1,008 k-points, bands at 418 k-points, spin-polarised): 23 s on 16 vCPUs (Intel Xeon).", "r²SCAN single point with density of states (5 atoms, 256 k-points, 2,048-point k-mesh for the density of states, spin-polarised): 9 s on 16 vCPUs (AMD EPYC).", "r²SCAN+SOC single point with density of states (5 atoms, 256 k-points, 2,048-point k-mesh for the density of states): 19 s on 16 vCPUs (AMD EPYC).", "Together these used 1.9 vCPU-hours."]}}